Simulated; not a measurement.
{"material": "amorphous SiO₂/largely crystalline HfO₂ with an oxide layer of 75% Y and 25% Eu", "family": "dipole layers between amorphous silica and largely crystalline hafnia", "design": {"dopant": "Y", "codopant": "Eu", "share": 25}, "added_cations_1e14_per_cm2": {"Eu": 1.81, "Y": 5.44}, "method": "Learned potentials made this structure. NEP89 quenched the two films, and PET-MAD relaxed them, and then, with every mass set to 25 u, melted the middle of the stack at 5000 K, held it at 3200 K for 4.5 ps, cooled it to 1400 K in 9 ps and then to 100 K, and relaxed it. r²SCAN in VASP at 420 eV (PAW, Γ point, dipole correction) then relaxed it for up to 12 steps, towards 0.12 eV/Å. Atoms tagged 0 stayed where the potentials put them, and those tagged 2 moved as one body. A threshold shift is the vacuum step of a blank, which is the same stack with a layer of HfO₂, less this stack's. The learned potential is poor for open 4f shells, so it melted Y in place of Eu, and only the DFT relaxation tells the two apart. There Eu is trivalent, with its 4f electrons held in the core, so their levels are left out of the gap. Our DFT code has no PAW file of Eu, Gd or Yb with 4f in the core, so VASP calculated these cells. The undoped ones are our DFT code's.", "check_against_measurements": "This method missed its check: for six elements, differences between mean shifts were 0.32 V off, where 0.25 was allowed and predicting no change gives 0.44. That supports a large change's direction, and not its size. The other quantities are unchecked. No measured shift was compared for Eu. Measured with Y alone, in other stacks: −0.14 V for 0.1 nm of its oxide, and −0.22 V for 0.7 nm (Zheng et al., IEEE Transactions on Electron Devices, 2022).", "limits": "There is no silicon channel, gate metal or fixed charge, and the layer was put at the interface by hand. The potentials have no explicit long-range electrostatics. PET-MAD's energies favour large dipoles more than r²SCAN's do, so it probably exaggerates differences between layers. The slab's free faces can set its gap. The melt's height is fixed by an assumed volume for each oxide, which the added thickness mostly repeats.", "note": "This is one small glass. Its step scatters from glass to glass by 0.6 to 1.2 V, depending on the layer, so only the mean of many is a prediction. A state's shares are of its weight inside VASP's PAW spheres, and another division would give other shares.", "zero_of_the_shifts": "The blank only adds HfO₂ to HfO₂, which should shift nothing, yet its vacuum step lies 0.26 ± 0.05 V from that of the stack with no layer, for an unknown cause. So the zero of these shifts is unsure by about that much, and those from the blank were mostly more negative than the measured ones.", "threshold_shift_of_all_cells_V": {"mean": -0.601, "standard_error": 0.073, "cells": 128, "mean_from_the_stack_with_no_layer": -0.336}, "r2SCAN": {"vacuum_step_hafnia_less_silica_eV": -1.508, "slab_gap_eV": 3.697, "highest_filled_state_shares": {"Si": 0.0, "O": 0.93, "Hf": 0.0, "Y": 0.03, "Eu": 0.04}, "lowest_empty_state_shares": {"Si": 0.0, "O": 0.13, "Hf": 0.86, "Y": 0.0, "Eu": 0.01}, "threshold_shift_V": -0.098, "largest_force_left_eV_per_angstrom": 0.105, "dopants": {"Eu": {"effective_coordination_number": 4.4, "oxygen_bond_angstrom": 2.29, "share_of_its_oxygens_on_Si": 0.36, "share_of_its_oxygens_on_Hf": 0.64}, "Y": {"effective_coordination_number": 4.95, "oxygen_bond_angstrom": 2.259, "share_of_its_oxygens_on_Si": 0.7, "share_of_its_oxygens_on_Hf": 0.37}}, "Si_O_Si_bridges": 37, "oxygens_on_one_Si": 22, "O_O_bonds": 0}, "structure_from_the_learned_potentials": {"cell_angstrom": [10.5, 10.5, 30.0], "elements": "Si Si O O Si O O Si O Si Si Si O O O O Si Si O O O O Si O O O O O Si O Si O O O O O Si O Si O Si O O O O O O O O O Si O Si Si Si Si O Si O O O O O Si Si O O O O O O Si O Hf O Hf O O O O O O O O O Hf O Hf Hf O O O O O O Hf Hf O Hf Hf O O O O O O Hf Hf O Hf Hf Hf O O Hf O Hf O O Hf O Hf O O Hf Hf O Hf O O O O O O Hf O O O O Hf O Hf O O O Y Eu O O Eu O Y Y O O O O Y O Y O O O Y", "tags": "01100001000110100010110101011010010101101011100000010111000111101101010122212111112121121221121211112112222111212221222222221211222111221122111111111111111111111111", "positions_angstrom": [[4.136, 7.156, 6.696], [5.075, 5.084, 16.824], [7.672, 2.898, 11.503], [8.192, 3.64, 9.015], [0.783, 10.255, 6.348], [3.46, 0.611, 9.38], [5.888, 6.121, 8.915], [2.059, 6.341, 11.61], [10.328, 5.417, 8.293], [1.398, 2.364, 6.842], [1.23, 7.497, 6.267], [4.642, 8.952, 17.011], [7.721, 10.094, 12.636], [1.045, 3.868, 6.418], [2.864, 2.641, 10.742], [9.166, 0.664, 9.213], [3.33, 0.616, 7.773], [4.938, 7.411, 9.312], [0.955, 5.9, 12.678], [4.761, 0.127, 7.234], [0.132, 0.904, 14.183], [7.163, 1.834, 20.151], [5.347, 4.935, 7.893], [3.154, 0.068, 11.923], [4.253, 4.158, 8.802], [3.709, 4.471, 16.255], [7.31, 9.97, 7.449], [1.311, 6.54, 10.198], [8.224, 8.792, 13.431], [4.71, 5.647, 6.577], [8.734, 3.677, 10.532], [0.608, 2.029, 8.223], [0.932, 1.259, 5.713], [1.071, 0.699, 10.487], [3.703, 7.352, 8.255], [3.184, 5.225, 11.13], [5.804, 9.42, 7.518], [5.232, 3.567, 11.152], [2.717, 5.019, 15.038], [8.168, 1.87, 7.068], [10.487, 1.516, 9.622], [9.794, 10.191, 6.945], [4.538, 8.944, 13.462], [5.899, 5.937, 15.765], [2.683, 7.828, 11.93], [0.265, 6.257, 5.824], [1.03, 7.616, 7.897], [5.348, 8.243, 6.45], [2.071, 10.156, 7.367], [5.714, 8.797, 9.021], [7.937, 3.423, 7.441], [10.047, 2.725, 10.612], [8.584, 0.428, 7.692], [2.66, 1.019, 10.712], [3.842, 3.93, 10.432], [3.08, 9.14, 12.793], [6.418, 3.913, 7.264], [10.377, 4.962, 6.731], [2.784, 7.264, 5.84], [5.286, 7.287, 10.892], [9.771, 8.932, 13.949], [8.897, 5.143, 11.139], [2.016, 3.636, 14.517], [0.256, 6.779, 9.062], [6.308, 3.458, 12.352], [7.187, 8.661, 14.694], [2.973, 2.084, 7.143], [9.374, 7.476, 9.54], [0.846, 8.879, 5.497], [9.25, 6.69, 16.061], [8.918, 4.305, 6.486], [0.502, 9.85, 14.561], [3.479, 0.306, 24.439], [10.099, 7.304, 22.975], [5.965, 2.054, 22.675], [0.759, 5.556, 20.322], [5.963, 5.554, 22.682], [6.634, 4.919, 12.943], [4.591, 9.26, 18.724], [8.058, 6.91, 18.472], [0.306, 5.82, 18.418], [2.347, 6.892, 20.25], [0.714, 9.052, 22.683], [4.292, 0.248, 20.81], [0.712, 5.555, 22.688], [9.124, 5.354, 17.503], [9.63, 3.431, 13.767], [2.186, 2.055, 24.067], [5.99, 0.326, 19.318], [8.728, 3.803, 24.444], [8.688, 2.06, 22.48], [1.902, 9.402, 13.9], [9.786, 0.259, 20.809], [3.441, 2.061, 22.483], [9.578, 1.487, 18.406], [10.099, 3.804, 22.972], [3.293, 2.18, 20.307], [3.616, 5.779, 13.943], [0.481, 2.719, 15.217], [9.168, 2.198, 20.201], [5.964, 9.053, 22.68], [8.121, 7.363, 12.654], [10.218, 3.83, 20.841], [3.44, 9.052, 22.486], [3.477, 3.804, 24.442], [8.686, 5.553, 22.487], [2.185, 5.553, 24.072], [3.207, 8.914, 20.254], [0.49, 9.473, 16.158], [9.097, 8.929, 20.239], [2.185, 9.052, 24.07], [0.715, 0.308, 18.078], [8.728, 0.307, 24.434], [8.726, 7.304, 24.445], [7.434, 9.052, 24.068], [10.104, 7.269, 20.833], [10.102, 0.304, 22.967], [6.286, 3.803, 24.493], [3.436, 5.553, 22.485], [7.436, 2.055, 24.064], [3.476, 7.303, 24.44], [4.852, 0.305, 22.969], [6.289, 0.306, 24.493], [1.036, 3.802, 24.499], [3.956, 5.566, 20.259], [7.434, 5.553, 24.07], [4.74, 7.476, 20.733], [6.313, 3.616, 19.391], [1.039, 0.305, 24.493], [1.036, 7.306, 24.503], [6.286, 7.304, 24.496], [1.53, 5.911, 15.685], [4.829, 2.034, 18.975], [1.19, 1.543, 16.653], [4.848, 3.804, 22.968], [8.688, 9.05, 22.485], [4.753, 3.729, 20.867], [4.589, 5.886, 18.261], [0.714, 2.056, 22.68], [4.849, 7.302, 22.969], [7.087, 0.282, 17.759], [6.223, 7.328, 19.104], [7.086, 9.041, 19.967], [9.56, 3.68, 16.434], [7.856, 1.046, 15.144], [1.374, 7.534, 17.018], [7.934, 2.131, 16.939], [6.179, 2.185, 13.338], [8.287, 3.781, 18.908], [9.544, 5.554, 13.386], [2.389, 4.228, 20.085], [8.215, 8.569, 16.727], [8.604, 1.587, 13.184], [3.4, 8.036, 16.667], [6.08, 8.132, 17.216], [6.253, 5.508, 20.006], [1.845, 9.18, 18.87], [5.476, 6.696, 13.758], [1.776, 1.3, 19.534], [5.889, 0.097, 14.29], [4.85, 10.265, 16.144], [9.684, 9.226, 18.387], [6.129, 3.89, 17.384], [7.622, 6.876, 10.563]]}, "structure_after_r2SCAN": {"cell_angstrom": [10.5, 10.5, 30.0], "elements": "Si Si O O Si O O Si O Si Si Si O O O O Si Si O O O O Si O O O O O Si O Si O O O O O Si O Si O Si O O O O O O O O O Si O Si Si Si Si O Si O O O O O Si Si O O O O O O Si O Hf O Hf O O O O O O O O O Hf O Hf Hf O O O O O O Hf Hf O Hf Hf O O O O O O Hf Hf O Hf Hf Hf O O Hf O Hf O O Hf O Hf O O Hf Hf O Hf O O O O O O Hf O O O O Hf O Hf O O O Y Eu O O Eu O Y Y O O O O Y O Y O O O Y", "tags": "01100001000110100010110101011010010101101011100000010111000111101101010122212111112121121221121211112112222111212221222222221211222111221122111111111111111111111111", "positions_angstrom": [[4.136, 7.156, 6.696], [5.039, 5.285, 16.532], [7.649, 2.961, 11.439], [8.192, 3.64, 9.015], [0.783, 10.255, 6.348], [3.46, 0.611, 9.38], [5.888, 6.121, 8.915], [2.086, 6.401, 11.598], [10.328, 5.417, 8.293], [1.398, 2.364, 6.842], [1.23, 7.497, 6.267], [4.63, 9.134, 16.754], [7.654, 10.212, 12.388], [1.045, 3.868, 6.418], [2.786, 2.688, 10.673], [9.166, 0.664, 9.213], [3.33, 0.616, 7.773], [4.938, 7.411, 9.312], [0.97, 6.031, 12.681], [4.761, 0.127, 7.234], [0.232, 1.05, 13.968], [7.141, 2.043, 19.829], [5.347, 4.935, 7.893], [3.157, 0.184, 11.926], [4.253, 4.158, 8.802], [3.672, 4.648, 15.987], [7.31, 9.97, 7.449], [1.298, 6.54, 10.197], [8.187, 8.936, 13.21], [4.71, 5.647, 6.577], [8.765, 3.713, 10.514], [0.608, 2.029, 8.223], [0.932, 1.259, 5.713], [1.062, 0.678, 10.472], [3.703, 7.352, 8.255], [3.181, 5.267, 11.078], [5.804, 9.42, 7.518], [5.154, 3.519, 11.186], [2.655, 5.203, 14.795], [8.168, 1.87, 7.068], [10.485, 1.508, 9.613], [9.794, 10.191, 6.945], [4.529, 9.031, 13.348], [5.834, 6.139, 15.463], [2.69, 7.928, 11.797], [0.265, 6.257, 5.824], [1.03, 7.616, 7.897], [5.348, 8.243, 6.45], [2.071, 10.156, 7.367], [5.714, 8.797, 9.021], [7.937, 3.423, 7.441], [10.033, 2.699, 10.628], [8.584, 0.428, 7.692], [2.638, 1.067, 10.679], [3.81, 3.949, 10.413], [3.062, 9.213, 12.703], [6.418, 3.913, 7.264], [10.377, 4.962, 6.731], [2.784, 7.264, 5.84], [5.269, 7.283, 10.902], [9.729, 9.144, 13.721], [8.974, 5.18, 11.082], [1.99, 3.796, 14.281], [0.256, 6.779, 9.062], [6.322, 3.555, 12.3], [7.149, 8.799, 14.467], [2.973, 2.084, 7.143], [9.376, 7.51, 9.491], [0.846, 8.879, 5.497], [9.173, 6.824, 15.777], [8.918, 4.305, 6.486], [0.485, 9.988, 14.378], [3.434, 0.52, 24.13], [10.054, 7.518, 22.667], [5.92, 2.269, 22.367], [0.757, 5.768, 20.06], [5.917, 5.768, 22.374], [6.646, 5.064, 12.742], [4.572, 9.46, 18.457], [8.052, 7.133, 18.215], [0.267, 6.032, 18.179], [2.336, 7.1, 19.936], [0.668, 9.266, 22.374], [4.283, 0.46, 20.526], [0.666, 5.769, 22.38], [9.097, 5.544, 17.283], [9.585, 3.492, 13.649], [2.141, 2.269, 23.759], [5.959, 0.53, 19.054], [8.682, 4.017, 24.135], [8.643, 2.274, 22.171], [1.874, 9.42, 13.801], [9.742, 0.473, 20.517], [3.396, 2.276, 22.175], [9.542, 1.709, 18.132], [10.053, 4.018, 22.664], [3.268, 2.404, 20.013], [3.532, 5.974, 13.689], [0.501, 2.858, 15.019], [9.131, 2.42, 19.908], [5.918, 9.267, 22.371], [8.132, 7.483, 12.495], [10.196, 4.051, 20.546], [3.394, 9.266, 22.178], [3.432, 4.018, 24.133], [8.64, 5.767, 22.178], [2.14, 5.767, 23.763], [3.202, 9.12, 19.974], [0.402, 9.62, 15.969], [9.046, 9.129, 19.98], [2.139, 9.267, 23.762], [0.667, 0.498, 17.872], [8.682, 0.521, 24.125], [8.681, 7.518, 24.137], [7.388, 9.267, 23.759], [10.087, 7.481, 20.552], [10.056, 0.519, 22.658], [6.241, 4.017, 24.184], [3.391, 5.767, 22.177], [7.39, 2.269, 23.755], [3.431, 7.517, 24.132], [4.806, 0.519, 22.66], [6.243, 0.52, 24.184], [0.991, 4.017, 24.19], [3.937, 5.777, 19.953], [7.388, 5.767, 23.762], [4.714, 7.681, 20.445], [6.277, 3.822, 19.089], [0.993, 0.519, 24.185], [0.991, 7.52, 24.194], [6.24, 7.519, 24.187], [1.473, 6.072, 15.486], [4.806, 2.238, 18.688], [1.191, 1.683, 16.441], [4.803, 4.018, 22.659], [8.642, 9.264, 22.176], [4.734, 3.941, 20.569], [4.549, 6.067, 17.975], [0.668, 2.27, 22.371], [4.803, 7.516, 22.661], [7.046, 0.447, 17.508], [6.218, 7.539, 18.831], [7.049, 9.246, 19.706], [9.606, 3.897, 16.225], [8.001, 0.971, 14.941], [1.375, 7.716, 16.823], [7.877, 2.308, 16.602], [6.254, 2.358, 13.388], [8.254, 4.024, 18.651], [9.544, 5.728, 13.486], [2.377, 4.43, 19.806], [8.209, 8.815, 16.458], [8.692, 1.625, 12.988], [3.383, 8.21, 16.438], [6.064, 8.317, 16.959], [6.208, 5.714, 19.696], [1.822, 9.388, 18.619], [5.431, 6.854, 13.422], [1.744, 1.502, 19.3], [5.872, 0.224, 14.052], [4.828, 10.453, 15.894], [9.638, 9.459, 18.157], [6.102, 4.098, 17.09], [7.662, 6.834, 10.48]]}, "run_times": ["melt and quench of 2 cells with the learned potential PET-MAD, 64 runs (164 atoms): 2,312 to 5,777 s each on 4 vCPUs (AMD EPYC, Intel Xeon).", "r²SCAN relaxation in VASP, 128 runs (164 atoms): 1,114 to 4,416 s each on 16 vCPUs (AMD EPYC, Intel Xeon).", "HSE06 single point in VASP, 4 runs (164 atoms): 1,417 to 2,151 s each on 16 vCPUs (AMD EPYC)."]}